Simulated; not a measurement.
{"formula": "LiSr2IO6", "space_group": "Fm-3m", "property": "spin–orbit splittings at the band edges", "method": {"name": "r²SCAN with spin–orbit coupling", "program": "dft", "known_error": "In our tests on 11 semiconductors with no atom heavier than tellurium, r²SCAN's split-off energies were typically 5% under the measured ones (in Carrier and Wei, arXiv:cond-mat/0403409), while its gaps are usually too narrow, and its spin splittings have had only one test against measurement (Sakano et al., arXiv:1205.3005)."}, "notes": ["The bands, and so the gap, were made self-consistent with spin–orbit coupling, with no atom moved.", "The crystal has an inversion, which with time reversal keeps every level twofold, so no band's spins are split.", "The remaining notes are on the crystal's structure and ground state.", "The gap in r²SCAN is typically 20 to 30% too narrow, by our tests."], "structure": {"cell": {"a": 7.902}, "sites": [["Li", "4a", 0, 0, 0], ["Sr", "8c", 0.25, 0.25, 0.25], ["I", "4b", 0.5, 0.5, 0.5], ["O", "24e", 0.2631, 0, 0]], "relaxed_in": "r²SCAN", "starting_structure": "a calculated one from the Alexandria database"}, "values": {"r²SCAN_gap_without_the_coupling_eV": 3.35, "r²SCAN_gap_with_the_coupling_eV": 3.35, "valence_top_at": "Γ", "conduction_bottom_at": "Γ", "valence_split_off_energy_eV": 0.019, "valence_spin_splitting_meV": 0, "valence_spin_splitting_coefficient_α_eV_Å": 0, "conduction_spin_splitting_meV": 0, "conduction_spin_splitting_coefficient_α_eV_Å": 0}, "ground_state": {"method": "r²SCAN", "program": "dft", "energy_above_hull_meV_per_atom": 0, "magnetic_order": "none"}, "notes_on_the_results": {"notes": ["Without the coupling, the valence edge at Γ is a threefold level. With it, the edge there is fourfold, counting spins, and a twofold level lies 19 meV lower, which is the split-off energy.", "Without the coupling, the conduction edge isn't a threefold level that lies clear of the other bands, so it gets no split-off energy."]}, "run_times": {"this_property": ["r²SCAN+SOC single point with band energies (10 atoms, 4×4×4 k-mesh, with a search for the band edges over many further k-points): 7 s on 16 vCPUs (Intel Xeon)."]}}